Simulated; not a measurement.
{"formula": "Nb2Pd3Se8", "space_group": "Pbam", "property": "point defect", "of": {"defect": "Nb on Pd's site", "site": ["Pd", "4g", 0.1398, 0.2776, 0]}, "method": {"name": "HSE06 supercell at one k-point, with the atoms held where r²SCAN left them after a search in PBEsol, and corrected for its size", "program": "VASP 6.6.1, with our DFT code for the band gap and the permittivities, and pydefect 0.10.1 for the correction"}, "notes": ["VASP then ran HSE06 on five of the defect's structures and on the perfect cell, with the atoms held. Those are the states that were stable in r²SCAN or might become so, with any other spin that lay lowest in PBEsol but that neither of the two could hold, and the hybrid hasn't tested any other charge. The valence-band top is the perfect cell's highest level, moved by r²SCAN's step from its k-point to the true top, and the gap of 1.0 eV is HSE06's by our DFT code.", "Where Nb has a partly filled d or f shell, its levels are less sure, since its structures and spins come from semilocal functionals, and a hybrid too can misplace such a shell.", "Each charge's spin was chosen at a k-point that splits degenerate levels, and in PBEsol unless another came close there, so a higher one may be the true one. Only the nearest neighbours are listed, so longer bonds may be left out."], "values": {"host_band_gap_eV": 1.01, "stable_charges": [1, 0], "transition_levels": [{"charges": "+1/0", "above_valence_band_eV": 0.88, "below_conduction_band_eV": 0.13}]}, "structure": {"cell": {"a": 11.029, "b": 15.384, "c": 3.592}, "sites": [["Pd", "2a", 0, 0, 0], ["Pd", "4g", 0.1398, 0.2776, 0], ["Nb", "4h", 0.2, 0.8776, 0.5], ["Se", "4g", 0.0316, 0.8427, 0], ["Se", "4g", 0.2227, 0.0011, 0], ["Se", "4h", 0.0672, 0.3756, 0.5], ["Se", "4h", 0.2341, 0.7131, 0.5]], "relaxed_in": "r²SCAN", "starting_structure": "a calculated one from the Materials Project"}, "ground_state": {"method": "r²SCAN", "program": "our DFT code", "energy_above_hull_meV_per_atom": 0, "magnetic_order": "none"}, "notes_on_the_results": {"notes": ["Charges from +3 to −1 were calculated, in a supercell of 78 atoms whose images lie 10.8 Å apart. There, at one mean-value k-point, away from Γ, VASP relaxed 22 defect structures with PBEsol, and then, with r²SCAN, the best at each charge that the defect held. A relaxation stops, often at its first step in the second functional, once it is predicted to gain under 4 meV more in the first or 8 meV in the second, and that gain is counted. One that runs out of steps may have up to 50 meV left. The size correction (after Kumagai and Oba) uses a static permittivity of 12.9 to 19.2 by axis. Of two sites it is on the one that is lowest at a charge of +3, by 0.19 eV in PBEsol. Its other charges were started only there, and on another site its levels may differ.", "As the Fermi level rises through the gap, the defect's charge goes from +1 to 0. (+1/0) lies 0.88 eV above the valence-band top and 0.13 eV below the conduction-band bottom. No negative state was found to be stable in the gap (though the crossing (0/−1) lies only 0.37 eV inside the conduction band).", "Counting from the valence-band top, the study from r²SCAN's energies, in the same gap, has (+2/+1) at 0.08 eV; (+1/0) at 0.91 eV.", "At a charge of +1, it has 5 Se at 2.47 to 2.65 Å and 1 Nb at 3.12 Å, where Pd had 5 Se at 2.48 to 2.65 Å and 2 Nb at 2.95 Å (of which 1 Nb is now 3.25 Å away), and lies 0.5 Å off the site. At a charge of 0, with one unpaired electron and 64% of the atoms' spin on two Nb, it has 5 Se at 2.48 to 2.67 Å and 1 Nb at 2.99 Å, where Pd had 5 Se at 2.48 to 2.65 Å and 2 Nb at 2.95 Å (of which 1 Nb is now 3.18 Å away), and lies 0.4 Å off the site.", "The remaining notes are on the crystal's structure and ground state.", "At its size, the gap in r²SCAN is typically 20 to 40% too narrow, by our tests, and can be under half the real one."], "on_the_method": {"known_error": "This sort of defect wasn't checked systematically, but donors' levels deeper than 0.1 eV were 0.3 eV from measured ones on average, and anion vacancies' 0.5 eV."}}, "run_times": {"this_property": ["Our DFT code, r²SCAN single point (26 atoms, 20 k-points): 37 s on 4 vCPUs (Intel Xeon).", "Our DFT code, HSE06 single point with band energies (26 atoms, 24 k-points, bands at 4 k-points): 7.4 min on 32 vCPUs (Intel Xeon).", "Our DFT code, HSE06 single point (26 atoms, 24 k-points): 7.0 min on 32 vCPUs (Intel Xeon).", "Our DFT code, r²SCAN single point with band energies (26 atoms, 32 k-points, bands at 4 k-points): 84 s on 4 vCPUs (Intel Xeon).", "Our DFT code, r²SCAN DFPT Γ-point phonons, permittivity and Born charges with their ground state (26 atoms, 72 k-points, further k-points of its own for the field's response): 11 min on 16 vCPUs (Intel Xeon).", "pydefect, finite-size charge corrections, 28 runs: 2 s each on 4 vCPUs, summing to 56 s.", "Its runs, timed or not, include those on the perfect crystal, and the semilocal search for the defect's structures."]}}